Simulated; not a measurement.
{"formula": "KAlMo2O8", "space_group": "P-3m1", "property": "dielectric response", "method": {"name": "r²SCAN perturbation theory, at 0 K", "program": "dft", "known_error": "In our tests against measurements, in r²SCAN, electronic permittivities under 5, in transition metals' compounds, were typically 10% off (4 crystals), and static ones under 20 were 4% off (85, mostly measured at room temperature)."}, "notes": ["The indices and the reflectance, at normal incidence, hold well below the gap and above the vibrations, and the polarisability is by Clausius and Mossotti's relation. A single permittivity is a mean over directions, and the single index and the reflectance follow from the mean electronic permittivity. The principal indices are listed lowest first, and the birefringence is their spread.", "Tensors have x along a and y in the plane of a and b, and a Born tensor is that of the atom at its site's listed position, with a row for each direction of the field. An element's sites are numbered in the structure's order.", "The listed frequencies are harmonic, at Γ and transverse, with each degenerate set given once. Stability away from Γ wasn't calculated.", "The remaining notes are on the crystal's structure and ground state.", "In a wide-gap oxide of Ti, V, Nb, Ta, Mo or W, the gap in r²SCAN is typically 0 to 15% below the measured edge of absorption, by our tests."], "caution": "Some of these results are doubtful; see the notes after them.", "values": {"static_permittivity": 6.62, "electronic_permittivity": 2.96, "ionic_permittivity": 3.66, "refractive_index": 1.72, "principal_refractive_indices": [1.694, 1.732, 1.732], "birefringence": 0.038, "reflectance_below_the_gap": 0.07, "electronic_polarisability_Å3_per_formula_unit": 17.7, "static_permittivity_tensor": [[7.48, 0, 0], [0, 7.48, 0], [0, 0, 4.9]], "electronic_permittivity_tensor": [[3.0, 0, 0], [0, 3.0, 0], [0, 0, 2.87]], "born_charges_e": [{"site": "K", "mean": 1.2, "tensor": [[1.25, 0, 0], [0, 1.25, 0], [0, 0, 1.11]]}, {"site": "Al", "mean": 4.53, "tensor": [[4.81, 0, 0], [0, 4.81, 0], [0, 0, 3.96]]}, {"site": "Mo", "mean": 3.77, "tensor": [[3.84, 0, 0], [0, 3.84, 0], [0, 0, 3.63]]}, {"site": "O1", "mean": -1.22, "tensor": [[-0.64, 0, 0], [0, -0.64, 0], [0, 0, -2.38]]}, {"site": "O2", "mean": -1.81, "tensor": [[-2.65, 0.99, 0.75], [0.99, -1.51, -0.44], [0.73, -0.42, -1.26]]}], "infrared_active_frequencies_cm-1": [86, 166, 168, 308, 309, 351, 428, 482, 873, 906, 995], "permittivity_that_each_adds": [0.72, 0.19, 0.11, 0.09, 0.01, 1.22, 0.34, 0.31, 0.5, 0.16, 0.01], "other_optical_frequencies_cm-1": [28, 67, 164, 167, 178, 356, 376, 401, 813, 951, 1016], "highest_polar_longitudinal_frequency_cm-1": 1011}, "measured": ["The measured highest Raman-active phonon that isn't an LO mode is 1003 cm⁻¹, at room temperature, by Raman spectroscopy, on a polycrystal (Wang et al., Materials, 2017).", "A measured frequency includes anharmonicity, which a harmonic one leaves out, and a mode that the measurement doesn't see can lie higher.", "Measured: highest zone-centre phonon 1003 cm⁻¹ (powder, 295 K, Raman spectroscopy)."], "structure": {"cell": {"a": 5.554, "c": 7.024}, "sites": [["K", "1a", 0, 0, 0], ["Al", "1b", 0, 0, 0.5], ["Mo", "2d", "1/3", "2/3", 0.2618], ["O", "2d", "1/3", "2/3", 0.0166], ["O", "6i", 0.158, 0.842, 0.341]], "relaxed_in": "r²SCAN", "starting_structure": "a calculated one from the Materials Project"}, "ground_state": {"method": "r²SCAN", "program": "dft", "energy_above_hull_meV_per_atom": 0, "magnetic_order": "none"}, "notes_on_the_results": {"notes": ["Of the 3.66 that the ions add to the mean permittivity, 1.22 comes from the vibration at 351 cm⁻¹ (kinetic energy 66% O and 25% Al), 0.72 from that at 86 cm⁻¹ (81% K and 14% O) and 0.50 from that at 873 cm⁻¹ (83% O and 17% Mo). The polar vibrations' mean frequency, weighted by what each adds and taken over inverse squares, is 172 cm⁻¹.", "The lowest optical vibration's kinetic energy is 100% O, and the highest one's 98% O.", "The lowest vibration at Γ, at 28 cm⁻¹, is too near zero to tell whether the crystal would distort.", "The structure's symmetry forbids piezoelectricity."]}, "run_times": {"this_property": ["r²SCAN DFPT Γ-point phonons, permittivity and Born charges with their ground state (12 atoms, 4×4×4 k-mesh, further k-points of its own for the field's response): 23 s on 16 vCPUs (AMD EPYC)."]}}